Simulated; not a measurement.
{"title": "C₂H₂(g) → C₂H₂*, at the two atoms of one dimer (bare C and bare C) on otherwise H-covered diamond(001)-2×1", "sort": "addition to dangling bonds", "process": "epitaxy on diamond from the vapour, or its doping, pretreatment or contamination", "equation": "C₂H₂(g) → C₂H₂*", "surface": "H-covered diamond(001)-2×1: rows of dimers, eight to a cell. Each dangling bond bears H, except at the reacting site. The site is the two atoms of one dimer (C and C), which are bare. What it costs to uncover a site isn't counted. In the equation, * marks a group on the surface.", "molecules": ["acetylene"], "series": [{"series": "addition to dangling bonds, as the crystal changes (reaction: C₂H₂(g) → C₂H₂*; face: (001)-2×1; cover of the other sites: H; site: the two atoms of one dimer)", "what_changes": "the crystal", "here": "diamond, at the two atoms of one dimer (bare C and bare C)"}, {"series": "addition to dangling bonds, as the reaction changes (crystal: diamond; face: (001)-2×1; cover of the other sites: H; at the two atoms of one dimer (bare C and bare C))", "what_changes": "the reaction", "here": "C₂H₂(g) → C₂H₂*"}, {"series": "addition to dangling bonds, as the face changes (reaction: C₂H₂(g) → C₂H₂*; crystal: diamond; cover of the other sites: H)", "what_changes": "the face", "here": "(001)-2×1, at the two atoms of one dimer (bare C and bare C)"}], "method": {"slab": "The slab has 7 atomic layers, and was built at the bulk's r²SCAN+rVV10 lattice constants. Its lowest two layers are held, as is the underside's ending of H on dimers. The top's reconstruction and cover were chosen, and weren't tested against others. For this record DFT relaxed all but the 48 held atoms of the slab's 142 (C₁₁₂H₃₀), in a periodic cell of 10.06 by 10.06 Å at 90° (1.01 nm²) that is 22.5 Å high.", "dft": "Plane-wave PAW DFT in our DFT code, with a cutoff of 510 eV (around which the plane waves fade out), a 2×2 mesh of k-points shifted from Γ by 0.5 and 0.5 of a step, Gaussian smearing of 0.02 eV and a dipole correction. Each gas is one molecule in a box, at the same cutoff. Structures were converged on r²SCAN+rVV10's own forces, to 0.03 eV/Å unless a doubt says otherwise, by our optimiser, in which a learned potential only chooses the next point. Each energy is then a single point with a search for lower electronic states, magnetic ones included. The values in HSE06-D3(BJ), rev-vdW-DF2, RPBE and ωB97M-V are such single points on r²SCAN+rVV10's structures, and not those methods' own minima or saddles. RPBE has no dispersion term, so can put a state that dispersion binds, as it does a large adsorbed molecule, far too high.", "search": "Paths were searched with the potential PET-MAD (PET-MAD-S 1.6, learned from r²SCAN without spin), with D3(BJ) added. From 1 choice of reacting atoms it relaxed 283 poses with the bonds half made, tried to climb from 1 of them to saddles, and drove the bonds from 30 other starts, and found 29 paths, repeats included. 4 of the lowest paths were then tried in DFT. A path, or another reaction altogether, may exist.", "zero_point_terms": "They are harmonic, from the vibrations of 10 atoms at and around the reacting bonds, with all the others held. Each is for r²SCAN+rVV10's own states, and needn't suit a method whose value is between others.", "warnings": "The optimiser's points go through the program's interface for dynamics, which can warn of a trajectory's energy whenever the search jumps to an unrelated structure. A real change of electronic state at a given structure shows against its single point, and is then listed as a doubt."}, "known_errors": ["This sort of step missed our check against measurements. Against the measured activation energy of acetylene's sticking on Si(001), with zero-point terms added and the lowest of our mechanisms, r²SCAN+rVV10 was 0.50 eV too low (311% of its size). On the same structures the error was 0.48 eV (302%) in HSE06-D3(BJ), 0.41 eV (255%) in rev-vdW-DF2, 0.01 eV (6%) in RPBE. An apparent activation energy of sticking is only a rough measure of the saddle's energy from the gas.", "In 94 random steps of this kind, a second search with two to four times the tries found a path more than 0.1 eV lower, or one with no barrier, in 6, where barriers averaged 1.0 eV. Six slower ones hadn't ended, and neither search can find a mechanism that wasn't among its routes.", "On our structures, mostly of non-metals, VASP's single points repeated 133 of r²SCAN+rVV10's barriers to 0.008 eV on average (1% of their mean size), and 159 reaction energies to 0.012 eV (1%). A finer k-mesh moved such values by under 0.01 eV on average (under 1%), and by 0.17 eV at most.", "Energies are electronic ones, extrapolated to no smearing, with no zero-point, thermal or entropy terms and no spin–orbit coupling. They hold for this slab and coverage, and the slab's size wasn't varied for this case."], "reacting_bonds": {"where_the_product's_search_began": "one C atom bonds to each site", "bonds_to_form": ["C143–C6", "C144–C7"]}, "outcome": "No path for this step was found, so the barrier is unknown. One search ended thus: “The search hadn't ended after 540 DFT calculations.” The product is the lowest that a separate search with the potential found, relaxed by DFT.", "values": [{"quantity": "barrier", "definition": "No path was found.", "eV": null}, {"quantity": "adsorption energy", "definition": "The energy of the adsorbed complex less that of the reactants apart. It's negative where the gas binds, before it reacts. Only places near the reacting sites were searched.", "eV": {"r²SCAN+rVV10": -0.23, "HSE06-D3(BJ)": -0.26, "rev-vdW-DF2": -0.22, "RPBE": 0.01, "ωB97M-V": -0.25}, "agreement": "The slab's 4 methods with dispersion agree on the sign, and span 0.04 eV, or 17% of r²SCAN+rVV10's value.", "zero_point_term_to_add_eV": {"r²SCAN+rVV10": 0.02}}, {"quantity": "reaction energy", "definition": "The energy of the surface after the step less that of the reactants apart. It's negative where the step releases energy.", "eV": {"r²SCAN+rVV10": -3.76, "HSE06-D3(BJ)": -3.99, "rev-vdW-DF2": -3.59, "RPBE": -2.89, "ωB97M-V": -3.81}, "agreement": "The slab's 4 methods with dispersion agree on the sign, and span 0.40 eV, or 11% of r²SCAN+rVV10's value. RPBE, without dispersion, has the same sign as r²SCAN+rVV10.", "zero_point_term_to_add_eV": {"r²SCAN+rVV10": 0.18}}], "states": {"about": "All of these are r²SCAN+rVV10's, unless a key names another method. An atom's number is its place in the cell, and a bonded neighbour is any atom within about 1.3 times the sum of the covalent radii, which at a saddle can be a mere contact. Energies count from the surface before the step, with any arriving gas far away. Stiff vibrations are the harmonic ones above 1300 cm⁻¹, of the atoms around the reacting bonds alone. Bader's charges are left out where their basins were doubtful, and on a slab with covalent bonds between like atoms, where their signs can mislead. Löwdin's are on another scale, and are too positive by the electrons that their orbitals miss, as their mean shows. A slab's gap and edges are those of the whole thin slab at its k-points, surface states and underside included, so they aren't the material's own. Those points omit Γ, so they can overstate even the slab's gap, and serve only to compare states. Where a molecule has no bound empty level, its LUMO is a state of its box. The dipole is the whole cell's, and is positive where its positive end is on top.", "in_order": [{"state": "the surface before the step", "is": "a minimum", "stiff_vibrations_per_cm": [1385], "bonded_neighbours_Å": {"C6": "C7 1.39, C26 1.52, C22 1.52", "C7": "C6 1.39, C27 1.52, C23 1.52"}, "bader_charges_e": {"C6": -0.1, "C7": -0.1}, "loewdin_charges_e": {"C6": -0.03, "C7": -0.03, "mean of all atoms": 0.02}, "gap_eV": {"r²SCAN+rVV10": 2.7, "HSE06-D3(BJ)": 3.6}, "band_edges_from_the_vacuum_eV": {"r²SCAN+rVV10": {"highest_filled": -4.63, "lowest_empty": -1.93}, "HSE06-D3(BJ)": {"highest_filled": -5.03, "lowest_empty": -1.43}}, "dipole_e_Å": -0.06}, {"state": "the arriving gas", "is": "a molecule of C₂H₂", "stiff_vibrations_per_cm": [2062, 3416, 3518], "bonded_neighbours_Å": {"C143": "H146 1.06, C144 1.20", "C144": "H145 1.06, C143 1.20"}, "loewdin_charges_e": {"C143": -0.16, "C144": -0.16, "mean of all atoms": 0.05}, "homo_lumo_gap_eV": {"r²SCAN+rVV10": 7.35, "HSE06-D3(BJ)": 7.76}}, {"state": "the adsorbed complex", "is": "a minimum off the path, the lowest that was found with the gas whole, which may lie at another site", "energy_eV": -0.23, "lengths_Å": {"H145–C7": 2.51, "C144–H134": 2.72}, "stiff_vibrations_per_cm": [1383, 2041, 3333, 3484], "bonded_neighbours_Å": {"C7": "C6 1.39, C27 1.52, C23 1.52", "H134": "C8 1.09", "C144": "H145 1.07, C143 1.20", "H145": "C144 1.07"}, "loewdin_charges_e": {"C7": -0.04, "H134": 0.17, "C144": -0.16, "H145": 0.24, "mean of all atoms": 0.02}, "gap_eV": {"r²SCAN+rVV10": 2.62, "HSE06-D3(BJ)": 3.53}, "dipole_e_Å": -0.07}, {"state": "the surface after the step", "is": "a minimum", "energy_eV": -3.76, "lengths_Å": {"C143–C6": 1.52, "C144–C7": 1.52}, "stiff_vibrations_per_cm": [1311, 1595, 3121, 3155], "bonded_neighbours_Å": {"C6": "C143 1.52, C22 1.54, C26 1.54, C7 1.63", "C7": "C144 1.52, C27 1.54, C23 1.54, C6 1.63", "C143": "H146 1.09, C144 1.34, C6 1.52", "C144": "H145 1.09, C143 1.34, C7 1.52"}, "bader_charges_e": {"C6": -0.01, "C7": -0.01, "C143": -0.05, "C144": -0.05, "sum over the atoms from the gas": -0.07}, "loewdin_charges_e": {"C6": 0.03, "C7": 0.03, "C143": -0.14, "C144": -0.14, "mean of all atoms": 0.02}, "gap_eV": {"r²SCAN+rVV10": 4.0, "HSE06-D3(BJ)": 4.79}, "band_edges_from_the_vacuum_eV": {"r²SCAN+rVV10": {"highest_filled": -4.71, "lowest_empty": -0.71}, "HSE06-D3(BJ)": {"highest_filled": -5.17, "lowest_empty": -0.38}}, "dipole_e_Å": 0.09}]}, "structures": {"about": "Positions in Å of the reacting groups and the atoms that hold them, with the vacuum along +z. The slab is periodic in its plane, so two bonded atoms may be printed a cell apart. The minima and saddles are r²SCAN+rVV10's.", "the surface before the step": "C6 4.34 3.77 12.05; C7 5.72 3.77 12.05; C22 3.86 2.49 11.40; C23 6.20 2.49 11.40; C26 3.86 5.06 11.40; C27 6.20 5.06 11.40", "the surface after the step": "C6 4.22 3.77 12.18; C7 5.85 3.77 12.18; C22 3.85 2.49 11.39; C23 6.21 2.49 11.39; C26 3.85 5.05 11.39; C27 6.21 5.05 11.39; C143 4.36 3.77 13.69; C144 5.70 3.77 13.69; H145 6.43 3.77 14.49; H146 3.63 3.77 14.49"}, "run_times": ["relaxations with the learned potential PET-MAD and D3(BJ) (142 atoms): 45 s on 8 vCPUs (AMD EPYC).", "search for the step's paths with the learned potential PET-MAD and D3(BJ), 2 runs (146 atoms): 3,071 to 4,379 s each on 16 vCPUs (AMD EPYC, Intel Xeon).", "r²SCAN+rVV10 relaxation in our DFT code, with the learned potential PET-MAD choosing the steps, 4 runs (142 to 146 atoms): 83 to 119 s each on 16 vCPUs (Intel Xeon).", "r²SCAN+rVV10 single point in our DFT code, with a search for lower electronic states, 4 runs (142 to 146 atoms): 118 to 230 s each on 16 vCPUs (AMD EPYC, Intel Xeon).", "r²SCAN+rVV10 relaxation of a molecule in our DFT code, with the learned potential PET-MAD choosing the steps (4 atoms): 30 s on 8 vCPUs (AMD EPYC).", "r²SCAN+rVV10 single point of a molecule in our DFT code, with a search for lower electronic states (4 atoms): 27 s on 8 vCPUs (AMD EPYC).", "r²SCAN+rVV10 search for saddles and their ends in our DFT code, with the learned potential PET-MAD choosing the steps, 2 runs (146 atoms): 6,021 to 13,072 s each on 16 vCPUs (AMD EPYC, Intel Xeon).", "search for the lowest product with the learned potential PET-MAD and D3(BJ) (146 atoms): 219 s on 16 vCPUs (Intel Xeon).", "rev-vdW-DF2 single point of a molecule in our DFT code, with a search for lower electronic states (4 atoms): 10 s on 8 vCPUs (AMD EPYC).", "RPBE single point of a molecule in our DFT code, with a search for lower electronic states (4 atoms): 5 s on 8 vCPUs (AMD EPYC).", "HSE06-D3(BJ) single point of a molecule in our DFT code, with a search for lower electronic states (4 atoms): 11 s on 8 vCPUs (AMD EPYC).", "ωB97M-V single point of a molecule in our DFT code, with a search for lower electronic states (4 atoms): 32 s on 8 vCPUs (AMD EPYC).", "rev-vdW-DF2 single point in our DFT code, with a search for lower electronic states, 4 runs (142 to 146 atoms): 82 to 162 s each on 16 vCPUs (AMD EPYC 9755, Intel Xeon).", "RPBE single point in our DFT code, with a search for lower electronic states, 4 runs (142 to 146 atoms): 74 to 140 s each on 16 vCPUs (AMD EPYC, Intel Xeon).", "HSE06-D3(BJ) single point in our DFT code, with a search for lower electronic states, 4 runs (142 to 146 atoms): 16 to 23 s each on one H100.", "ωB97M-V single point in our DFT code, with a search for lower electronic states, 4 runs (142 to 146 atoms): 32 to 45 s each on one H100.", "r²SCAN+rVV10 force constants by finite differences in our DFT code, 4 runs (142 to 146 atoms): 422 to 999 s each on 16 vCPUs (AMD EPYC, Intel Xeon, Intel Xeon 6975P-C).", "r²SCAN+rVV10 force constants by finite differences in our DFT code (4 atoms): 42 s on 8 vCPUs (AMD EPYC)."]}